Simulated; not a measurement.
{"series": "Loss of a proton from M(IV) with 2 × malonate, at a net charge of 0", "what_changes": "the element M", "about": "These values are gathered from the members' own records, and the series may have further members that aren't given here. A pair of members is compared in the methods that have both. The methods disagree on it if two put it in opposite orders, each by more than any stated margin, and it's otherwise too close to tell if one is within that margin. Signs are counted likewise. A percentage is null where the mean size is within the margin. Agreement between methods doesn't show that they're right.", "quantities": [{"quantity": "pKa, with 12 outer waters", "methods_and_checks": ["Single points in def2-TZVPD and SMD water, with any CCSD(T) in a local approximation (DLPNO) and near its basis limit, on B3LYP-D4's structures and vibrations of the lowest forms that a learned potential proposed, at 25 °C. Any CCSD(T) has ωB97M-V's outer waters. All methods share their arrangements, which scatter by about 6 kJ/mol a solute, so small differences between members may be chance. Against 183 pKa values of complexes and oxoacids that were measured, or follow from measured constants, ωB97M-V's values with 12 outer waters were 1.6 powers of ten off on average (26% of their mean size), with a mean error of −0.3. The other methods' average misses were: PBE0-D3(BJ) 2.2, r²SCAN-D4 2.6, CCSD(T) 2.1 (on 81). Between like-charged cases that differ only in the ion or the ligand, the 1548 changes were off by 55% of their measured mean size, and 90% of the 1221 of a power of ten or more had the right sign. Within one oxidation state, the 563 changes were off by 80% of their measured mean size, and 85% of the 362 of a power of ten or more had the right sign. The check of ωB97M-V, whose marks were 2 powers of ten, 50% and 85%, was missed. "], "members": [{"member": "Si", "note": "[Si(C₃H₂O₄)(C₃H₃O₄)(OH)(H₂O)₂] ⇌ [Si(C₃H₂O₄)₂(OH)(H₂O)]⁻ + H₂O + H⁺.", "ωB97M-V": -4.7, "PBE0-D3(BJ)": -4.7, "r²SCAN-D4": -4.3, "CCSD(T)": -4.8}, {"member": "Ti", "note": "[Ti(C₃H₃O₄)₂(OH)₂(H₂O)] ⇌ [Ti(C₃H₂O₄)₂(OH)(H₂O)]⁻ + H₂O + H⁺.", "ωB97M-V": -0.7, "PBE0-D3(BJ)": -2.7, "r²SCAN-D4": -2.2}, {"member": "Ge", "note": "[Ge(C₃H₂O₄)₂(H₂O)₂] ⇌ [Ge(C₃H₂O₄)₂(OH)(H₂O)]⁻ + H⁺.", "ωB97M-V": 0.1, "PBE0-D3(BJ)": -0.3, "r²SCAN-D4": -0.6}, {"member": "Zr", "note": "[Zr(C₃H₂O₄)₂(H₂O)₄] ⇌ [Zr(C₃H₂O₄)₂(OH)(H₂O)₂]⁻ + H₂O + H⁺.", "ωB97M-V": 2.5, "PBE0-D3(BJ)": -1.1, "r²SCAN-D4": 0.8}, {"member": "Hf", "note": "[Hf(C₃H₂O₄)₂(H₂O)₃] ⇌ [Hf(C₃H₂O₄)₂(OH)(H₂O)₂]⁻ + H⁺.", "ωB97M-V": 4.2, "PBE0-D3(BJ)": 3.4, "r²SCAN-D4": 3.8}], "agreement": {"margin": 0.5, "all methods": {"on_each_member's_sign": {"agree": 3, "disagree": 1, "too_close_to_tell": 1}, "on_each_pair's_order": {"agree": 9, "disagree": 1}}, "PBE0-D3(BJ) against ωB97M-V": {"on_each_member's_sign": {"agree": 3, "disagree": 1, "too_close_to_tell": 1}, "on_each_pair's_order": {"agree": 9, "disagree": 1}, "mean_difference": -1.36, "mean_absolute_difference_as_percent_of_the_mean_size": 55.7, "mean_absolute_difference_in_changes_between_members_as_percent_of_their_mean_size": 41.9}, "r²SCAN-D4 against ωB97M-V": {"on_each_member's_sign": {"agree": 4, "disagree": 0, "too_close_to_tell": 1}, "on_each_pair's_order": {"agree": 10, "disagree": 0}, "mean_difference": -0.78, "mean_absolute_difference_as_percent_of_the_mean_size": 38.5, "mean_absolute_difference_in_changes_between_members_as_percent_of_their_mean_size": 25.2}}}, {"quantity": "pKa, with no outer waters", "methods_and_checks": ["Single points in def2-TZVPD and SMD water, with any CCSD(T) in a local approximation (DLPNO) and near its basis limit, on B3LYP-D4's structures and vibrations of the lowest forms that a learned potential proposed, at 25 °C. Each species' form was chosen by ωB97M-V, allowing for outer waters, and so needn't be its lowest without them, or in another method. Against 184 pKa values of complexes and oxoacids that were measured, or follow from measured constants, ωB97M-V's values with no outer waters were 3.7 powers of ten off on average (61% of their mean size), with a mean error of −1.6. The other methods' average misses were: PBE0-D3(BJ) 3.7, r²SCAN-D4 3.6, LC-ωPBE-D3(BJ) 3.8, CCSD(T) 4.3 (on 98). Between like-charged cases that differ only in the ion or the ligand, the 1583 changes were off by 91% of their measured mean size, and 87% of the 1256 of a power of ten or more had the right sign. Within one oxidation state, the 564 changes were off by 118% of their measured mean size, and 85% of the 363 of a power of ten or more had the right sign. The check of ωB97M-V, whose marks were 2 powers of ten, 50% and 85%, was missed. "], "members": [{"member": "Si", "note": "[Si(C₃H₂O₄)(C₃H₃O₄)(OH)(H₂O)₂] ⇌ [Si(C₃H₂O₄)₂(OH)(H₂O)]⁻ + H₂O + H⁺.", "ωB97M-V": -8.4, "PBE0-D3(BJ)": -5.5, "r²SCAN-D4": -5.9, "LC-ωPBE-D3(BJ)": -6.3, "CCSD(T)": -6.9}, {"member": "Ti", "note": "[Ti(C₃H₃O₄)₂(OH)₂(H₂O)] ⇌ [Ti(C₃H₂O₄)₂(OH)(H₂O)]⁻ + H₂O + H⁺.", "ωB97M-V": -5.7, "PBE0-D3(BJ)": -3.4, "r²SCAN-D4": -4.3, "LC-ωPBE-D3(BJ)": -3.4}, {"member": "Ge", "note": "[Ge(C₃H₂O₄)₂(H₂O)₂] ⇌ [Ge(C₃H₂O₄)₂(OH)(H₂O)]⁻ + H⁺.", "ωB97M-V": -6.7, "PBE0-D3(BJ)": -4.0, "r²SCAN-D4": -5.2, "LC-ωPBE-D3(BJ)": -4.0}, {"member": "Zr", "note": "[Zr(C₃H₂O₄)₂(H₂O)₄] ⇌ [Zr(C₃H₂O₄)₂(OH)(H₂O)₂]⁻ + H₂O + H⁺.", "ωB97M-V": -2.4, "PBE0-D3(BJ)": -0.9, "r²SCAN-D4": -1.0, "LC-ωPBE-D3(BJ)": -0.6}, {"member": "Hf", "note": "[Hf(C₃H₂O₄)₂(H₂O)₃] ⇌ [Hf(C₃H₂O₄)₂(OH)(H₂O)₂]⁻ + H⁺.", "ωB97M-V": -1.4, "PBE0-D3(BJ)": 1.4, "r²SCAN-D4": 0.0, "LC-ωPBE-D3(BJ)": 1.5}], "agreement": {"margin": 0.5, "all methods": {"on_each_member's_sign": {"agree": 4, "disagree": 1}, "on_each_pair's_order": {"agree": 10, "disagree": 0}}, "PBE0-D3(BJ) against ωB97M-V": {"on_each_member's_sign": {"agree": 4, "disagree": 1}, "on_each_pair's_order": {"agree": 10, "disagree": 0}, "mean_difference": 2.44, "mean_absolute_difference_as_percent_of_the_mean_size": 49.6, "mean_absolute_difference_in_changes_between_members_as_percent_of_their_mean_size": 18.0}, "r²SCAN-D4 against ωB97M-V": {"on_each_member's_sign": {"agree": 4, "disagree": 0, "too_close_to_tell": 1}, "on_each_pair's_order": {"agree": 10, "disagree": 0}, "mean_difference": 1.64, "mean_absolute_difference_as_percent_of_the_mean_size": 33.3, "mean_absolute_difference_in_changes_between_members_as_percent_of_their_mean_size": 12.6}, "LC-ωPBE-D3(BJ) against ωB97M-V": {"on_each_member's_sign": {"agree": 4, "disagree": 1}, "on_each_pair's_order": {"agree": 10, "disagree": 0}, "mean_difference": 2.36, "mean_absolute_difference_as_percent_of_the_mean_size": 48.0, "mean_absolute_difference_in_changes_between_members_as_percent_of_their_mean_size": 15.3}}}]}